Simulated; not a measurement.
{"formula": "Ba2CePtO6", "space_group": "Fm-3m", "property": "dielectric response", "method": {"name": "r²SCAN perturbation theory, at 0 K", "program": "dft", "known_error": "In our tests against measurements, in r²SCAN, electronic permittivities over 5, in transition metals' compounds, were typically 16% too high (12 crystals), and static ones from 20 to 40 were 16% off (20, mostly measured at room temperature)."}, "notes": ["The indices and the reflectance, at normal incidence, hold well below the gap and above the vibrations, and the polarisability is by Clausius and Mossotti's relation.", "Tensors have x along a and y in the plane of a and b, and a Born tensor is that of the atom at its site's listed position, with a row for each direction of the field.", "The listed frequencies are harmonic, at Γ and transverse, with each degenerate set given once. Stability away from Γ wasn't calculated.", "The values leave out spin–orbit coupling.", "The remaining notes are on the crystal's structure and ground state.", "In our tests on compounds of Rh, Ir, Pd, Pt or Au with oxygen or a halogen, the gap in r²SCAN was typically 30 to 50% narrower than HSE06's, which may itself be too wide.", "With spin–orbit coupling a gap in r²SCAN is usually too narrow, so it needn't be nearer the real one than the gap without."], "values": {"static_permittivity": 20.9, "electronic_permittivity": 6.29, "ionic_permittivity": 14.6, "refractive_index": 2.51, "principal_refractive_indices": [2.508, 2.508, 2.508], "birefringence": 0.0, "reflectance_below_the_gap": 0.185, "electronic_polarisability_Å3_per_formula_unit": 22.9, "static_permittivity_tensor": [[20.9, 0, 0], [0, 20.9, 0], [0, 0, 20.9]], "electronic_permittivity_tensor": [[6.29, 0, 0], [0, 6.29, 0], [0, 0, 6.29]], "born_charges_e": [{"site": "Ba", "mean": 2.76}, {"site": "Ce", "mean": 6.47}, {"site": "Pt", "mean": 3.32}, {"site": "O", "mean": -2.55, "tensor": [[-4.72, 0, 0], [0, -1.46, 0], [0, 0, -1.46]]}], "infrared_active_frequencies_cm-1": [99, 216, 326, 547], "permittivity_that_each_adds": [7.89, 2.38, 1.22, 3.09], "other_optical_frequencies_cm-1": [52, 98, 280, 320, 648, 722], "highest_polar_longitudinal_frequency_cm-1": 683}, "structure": {"cell": {"a": 8.437}, "sites": [["Ba", "8c", 0.25, 0.25, 0.25], ["Ce", "4a", 0, 0, 0], ["Pt", "4b", 0.5, 0.5, 0.5], ["O", "24e", 0.2615, 0, 0]], "relaxed_in": "r²SCAN", "starting_structure": "a measured one from the Crystallography Open Database"}, "ground_state": {"method": "r²SCAN", "program": "dft", "energy_above_hull_meV_per_atom": 0, "magnetic_order": "none"}, "notes_on_the_results": {"notes": ["Of the 14.6 that the ions add to the mean permittivity, 7.89 comes from the vibration at 99 cm⁻¹ (kinetic energy 60% Ba, 22% Pt and 11% O), 3.09 from that at 547 cm⁻¹ (92% O) and 2.38 from that at 216 cm⁻¹ (72% Ce and 21% Pt). The polar vibrations' mean frequency, weighted by what each adds and taken over inverse squares, is 129 cm⁻¹.", "The lowest optical vibration's kinetic energy is 100% O, and the highest one's 100% O.", "The structure's symmetry forbids piezoelectricity."]}, "run_times": {"this_property": ["r²SCAN DFPT Γ-point phonons, permittivity and Born charges with their ground state (10 atoms, 5×5×5 k-mesh, 6×6×6 k-mesh for the field's response in a reduced basis, 10×10×10 k-mesh for the sum of the electric susceptibility): 94 s on 16 vCPUs (AMD EPYC)."]}}